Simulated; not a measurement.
{"formula": "SrMgRh2Ge2", "space_group": "P4mm", "property": "plasma frequency and Fermi velocity", "method": {"name": "r²SCAN", "program": "The DFT code and BoltzTraP2 26.3.1", "known_error": "In our tests on 28 metals, its plasma frequencies missed the measured ones by 13% in the median and were mostly too high, most of all in the magnets Fe and FeSn, at 1.7 and 2.6 times the measured."}, "notes": ["BoltzTraP2 interpolated the bands from 160 irreducible k-points. The sums over the Fermi surface are at 300 K, without spin–orbit coupling. The plasma frequency is Drude's, unscreened. All electrons are taken to have one mean free path λ, which isn't calculated. Correlations that make electrons heavier are left out."], "values": {"plasma_frequency_eV": 3.63, "rms_fermi_velocity_1e5_m_per_s": 5.26, "resistivity_times_mean_free_path_1e-16_ohm_m2": 20.9, "lowest_plasma_frequency_eV": 3.39, "highest_plasma_frequency_eV": 4.05, "resistivity_times_mean_free_path_along_best_axis_1e-16_ohm_m2": 18.4, "resistivity_times_mean_free_path_along_worst_axis_1e-16_ohm_m2": 22.4}, "structure": {"cell": {"a": 4.097, "c": 7.362}, "sites": [["Sr", "1a", 0, 0, 0], ["Mg", "1b", 0.5, 0.5, 0.3656], ["Rh", "2c", 0.5, 0, 0.6319], ["Ge", "1a", 0, 0, 0.4391], ["Ge", "1b", 0.5, 0.5, 0.8169]], "relaxed_in": "r²SCAN", "starting_structure": "a calculated one from the Open Quantum Materials Database"}, "ground_state": {"method": "r²SCAN", "program": "dft", "energy_above_hull_meV_per_atom": 87, "magnetic_order": "none"}, "notes_on_the_results": {"notes": ["The plasma frequency is 3.39 eV in the ab plane and 4.05 along c, with a root mean square of 3.63. On their own k-mesh, these sums have 0.37 states per eV and atom at the Fermi level.", "The resistivity times λ is 22.4 × 10⁻¹⁶ Ω m² in the ab plane and 18.4 along c, with a harmonic mean of 20.9."]}, "run_times": {"this_property": ["r²SCAN single point with band energies, 2 runs (6 atoms, 384 k-points): 17 s (bands at 72 k-points) and 18 s (bands at 160 k-points) on 4 vCPUs (AMD EPYC).", "r²SCAN single point with band energies (6 atoms, 384 k-points, bands at 320 k-points): 10 s on 16 vCPUs (AMD EPYC).", "BoltzTraP2, band interpolation and Boltzmann transport, 2 runs (6 atoms, 4 bands): 5 s (72 irreducible k-points) and 5 s (160 irreducible k-points) on 4 vCPUs (Intel Xeon).", "Together these used 5.7 vCPU-minutes."]}}